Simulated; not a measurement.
{"formula": "HgTe", "space_group": "Fm-3m", "property": "optical response and colour of a metal", "method": {"name": "r²SCAN+rVV10", "program": "dft", "known_error": "In our tests on 21 metals, its reflectance near 633 nm missed the measured one by 4 percentage points in the median, but by 19 to 28 in copper, TiN and AuAl₂, and in an earlier test by 38 in VN."}, "notes": ["The spectrum is that of independent particles, without local fields or spin–orbit coupling. The free electrons' damping isn't calculated, but taken as 0.1 eV. The transitions between bands are smeared by 0.1 eV, and their lifetimes, which would smooth peaks and dips, are left out.", "A reflectance is a flat surface's at normal incidence, and the colour is that of its mirror reflection in daylight. They and ε are means over polarisations. The film is free-standing and has that mean ε, and the sunlight is AM1.5G. The sphere is far smaller than the wavelength, and a value for a range is a mean over photon energy.", "The lowest plasmon is taken as the first energy at which ε₁ rises through zero with an ε₂ under 2, or under 5 if that zero is sharp. The strongest peak of energy loss can lie far higher.", "The remaining notes are on the crystal's structure and ground state.", "A real form can lie above another if it is made at high pressure or temperature. DFT can also misrank two forms, as r²SCAN puts rutile above anatase, and hcp Co above bcc."], "caution": "The crystal's structure or ground state is in some doubt; see the notes after the results.", "structure": {"cell": {"a": 6.045}, "sites": [["Hg", "4a", 0, 0, 0], ["Te", "4b", 0.5, 0.5, 0.5]], "relaxed_in": "r²SCAN+rVV10", "starting_structure": "a calculated one from the Materials Project"}, "values": {"unscreened_plasma_energy_of_free_electrons_eV": 6.38, "lowest_plasmon_eV": 1.37, "interband_onset_eV": null, "width_of_clear_window_above_plasmon_eV": 0.0, "reflectance_percent": {"450 nm": 71, "550 nm": 62, "633 nm": 54, "650 nm": 53}, "permittivity_at_633_nm": {"ε1": 20, "ε2": 28}, "interband_ε2": {"0.5 eV": 5.5, "0.75 eV": 1.3, "1 eV": 2.2, "1.25 eV": 2.2, "1.5 eV": 2.6, "2 eV": 30, "3 eV": 13, "5 eV": 4.3}, "colour_CIELAB": {"L*": 82, "a*": -1, "b*": -8, "C*": 8}, "sunlight_absorbed_by_an_opaque_piece_percent": 38, "daylight_through_a_10_nm_film_percent": 11, "absorption_of_a_small_sphere_in_water_um2_per_um3": {"400 to 700 nm": 8.1, "700 to 1350 nm": 8.9}, "mean_interband_ε2_from_800_to_2500_nm": 2.2}, "ground_state": {"method": "r²SCAN+rVV10", "program": "dft", "energy_above_hull_meV_per_atom": 94, "magnetic_order": "none"}, "notes_on_the_results": {"notes": ["With the transitions between bands, the lowest plasmon lies at 1.37 eV, where the mean ε₁ rises through zero and ε₂, with the free electrons' part, is 3.8. With such a loss a zero counts only if its width is under a fifth of its energy, and this one's width is 0.15 eV, which depends on the assumed damping.", "Up to 8 eV, the mean ε₂ of the transitions between bands has local peaks of 37 at 2.2 eV and 5.7 at 7.6 eV. It is already over 1 at 0.3 eV, the lowest energy that is looked at, so no onset is given. It is over 1 at the plasmon, so no clear window, in which it would stay under 1, opens there.", "Between 0.5 and 5 eV, a small sphere of it in water absorbs with its most prominent peak at 1.31 eV, where its cross-section for each volume is 34 μm² per μm³ and ε is −3.1 + 4.0i. By 5 eV that cross-section has risen further, to 124. The sphere's plasmon needs ε₁ near −3.5 and a small ε₂.", "The remaining notes are on the crystal's structure and ground state.", "The crystal's relaxation moved far from the starting structure.", "The crystal's relaxation began in space group Cmcm with 4 atoms in the primitive cell, and ended within 0.03 Å of the higher symmetry of space group Fm-3m.", "The crystal lies 94 meV per atom above another structure of this formula, a measured one (COD 1537778) in space group F-43m."]}, "run_times": {"this_property": ["r²SCAN+rVV10 single point with independent-particle optics (2 atoms, 10×10×10 k-mesh, 16 empty bands): 29 s on 4 vCPUs (AMD EPYC)."]}}